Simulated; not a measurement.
{"formula": "CuScOSe", "space_group": "P4/nmm", "property": "Seebeck coefficient against doping and temperature", "of": {"carriers": "holes"}, "method": {"name": "Boltzmann equation at a constant relaxation time, on HSE06's bands with spin–orbit coupling", "program": "The DFT code and BoltzTraP2 26.3.1", "known_error": "In our only tests with gaps over 1 eV in r²SCAN, on three oxides and TiCoSb, whose gaps reach 2.2 eV, it fell short of all 14 measured coefficients, typically by a third. Our tests had bands that were fitted to HSE06's levels at fewer k-points. Our checks add no k-points between the lines that a note describes, so a value can occasionally be off by several times what they show, above all where many bands cross near an edge, as in a supercell."}, "notes": ["Each mass is that of one parabolic band with as many holes and the same conductivity or Seebeck coefficient.", "The values without an axis are for grains of all orientations side by side.", "While one sign of carrier conducts, the coefficient depends on how the relaxation time changes with energy, and not on its length. The second set of values has scattering in proportion to the density of states, which in doped crystals missed measurements by more, nearly always falling short, and sometimes had the wrong sign.", "Doping only moves the Fermi level in the static crystal's bands, which is crude at 10²¹ per cm³. Phonon drag and polarons are left out, and whether the crystal can be so doped or so heated isn't calculated.", "The remaining notes are on the crystal's structure and ground state.", "r²SCAN puts Cu's and Ag's filled d levels too high, so such a compound's gap is typically 0.6 to 1.1 eV too narrow, and can close."], "caution": "Some of these results are doubtful; see the notes after them.", "values": {"net_doping_per_cm3": [1e+18, 1e+19, 1e+20, 1e+21], "seebeck_coefficient_microvolt_per_K": {"300 K": [593, 401, 231, 83], "600 K": [712, 514, 319, 138], "900 K": [758, 560, 362, 171]}, "seebeck_coefficient_with_scattering_by_density_of_states_microvolt_per_K": {"300 K": [429, 239, 101, 48], "600 K": [598, 402, 222, 102], "900 K": [687, 489, 298, 142]}, "seebeck_coefficient_by_axis_microvolt_per_K": {"a": {"300 K": [596, 404, 234, 87], "600 K": [716, 518, 324, 142], "900 K": [763, 564, 367, 175]}, "c": {"300 K": [573, 379, 204, 25], "600 K": [652, 454, 256, 51], "900 K": [682, 483, 284, 79]}}, "conductivity_over_relaxation_time_1e18_per_ohm_m_s": {"300 K": [0.04, 0.4, 3.9, 36], "600 K": [0.036, 0.36, 3.6, 33], "900 K": [0.033, 0.33, 3.3, 31]}, "conductivity_over_relaxation_time_by_axis_1e18_per_ohm_m_s": {"a": {"300 K": [0.054, 0.54, 5.3, 50], "600 K": [0.05, 0.5, 5.0, 47], "900 K": [0.047, 0.47, 4.7, 45]}, "c": {"300 K": [0.013, 0.13, 1.2, 7.1], "600 K": [0.0084, 0.083, 0.79, 4.9], "900 K": [0.0055, 0.055, 0.53, 3.5]}}, "fermi_level_below_the_valence_band_top_eV": {"300 K": [-0.09, -0.03, 0.04, 0.16], "600 K": [-0.26, -0.15, -0.02, 0.14], "900 K": [-0.47, -0.29, -0.1, 0.11]}, "conductivity_mass_in_electron_masses": {"300 K": [0.7, 0.7, 0.72, 0.79], "600 K": [0.78, 0.78, 0.78, 0.85], "900 K": [0.85, 0.85, 0.86, 0.91]}, "seebeck_mass_in_electron_masses": {"300 K": [2.2, 2.3, 2.7, 2.9], "600 K": [2.7, 2.7, 2.7, 2.7], "900 K": [2.6, 2.6, 2.6, 2.5]}, "highest_power_factor_over_relaxation_time_1e10_W_per_m_K2_s": {"300 K": 28, "600 K": 64, "900 K": 91}, "doping_at_that_power_factor_per_cm3": {"300 K": 4e+20, "600 K": 7e+20, "900 K": 1e+21}, "seebeck_coefficient_at_that_power_factor_microvolt_per_K": {"300 K": 137, "600 K": 160, "900 K": 171}, "gap_of_these_bands_eV": 2.19}, "structure": {"origin_choice": 2, "cell": {"a": 3.68, "c": 8.712}, "sites": [["Cu", "2a", 0.75, 0.25, 0], ["Sc", "2c", 0.25, 0.25, 0.3852], ["O", "2b", 0.75, 0.25, 0.5], ["Se", "2c", 0.25, 0.25, 0.8054]], "relaxed_in": "r²SCAN", "starting_structure": "a calculated one from the Open Quantum Materials Database"}, "ground_state": {"method": "r²SCAN", "program": "dft", "energy_above_hull_meV_per_atom": 61, "magnetic_order": "none"}, "notes_on_the_results": {"notes": ["HSE06's levels were calculated at every k-point. A rough fit to them, from r²SCAN's bands, served only to choose the first of those k-points.", "The bands have a gap of 2.19 eV, against a gap of 1.45 eV in r²SCAN with spin–orbit coupling.", "Within 0.3 eV of their top, the valence bands have maxima at Γ (one valley) and at Γ (one valley, 0.16 eV lower).", "The sums count the calculated bands' states within 1.2 eV of the band edges, with BoltzTraP2's limit on the Fermi function's argument (fd._FD_XMAX) set to 60. For the second set, our script finds the mean squared velocity at each energy in bins of 0.005 meV, on up to eight randomly shifted k-meshes.", "BoltzTraP2 interpolated the bands from 843 k-points that symmetry leaves distinct, and misses further points near the edges by about 1 meV. The crystal's lattice planes lie up to 8.7 Å apart, so each k-point near a band edge was put on a line of 12 across the zone, at right angles to those planes. As a check, the sums were repeated with lines of half as many, and with a Fourier series that is smoother from one line to the next, each time with other random shifts. That changes the given tables of Seebeck coefficients and conductivities by 1% or less, with a coefficient's size taken as at least 86 μV/K and at most 500.", "The highest power factor is sought among the dopings of 10¹⁷ to 10²¹ per cm³ that give the coefficient the carriers' own sign, and leave the Fermi level within 0.5 eV of the gap. At 900 K it is still rising at one of those limits."]}, "run_times": {"this_property": ["r²SCAN+SOC single point with band energies, 6 runs (8 atoms, 72 k-points): from 10 s (bands at 40 k-points) to 25 s (bands at 106 k-points) on 16 vCPUs (Intel Xeon), summing to 80 s.", "r²SCAN+SOC single point with band energies, 2 runs (8 atoms, 72 k-points): 13 s (bands at 10 k-points) and 16 s (bands at 9 k-points) on 4 vCPUs (Intel Xeon).", "Gaussian-process model of a hybrid's correction to the bands, 4 runs: 1 to 2 s each on 4 vCPUs (Intel Xeon), summing to 7 s.", "HSE06+SOC single point with band energies, 3 runs (8 atoms, 36 k-points, light settings): from 42 s (bands at 14 k-points) to 63 s (bands at 18 k-points) on 16 vCPUs (Intel Xeon), summing to 2.5 min.", "HSE06+SOC single point with band energies, 7 runs (8 atoms, 36 k-points, light settings): from 87 s (bands at 16 k-points) to 14 min (bands at 154 k-points) on 16 vCPUs (Intel Xeon), summing to 49 min.", "BoltzTraP2, band interpolation and Boltzmann transport, 3 runs (8 atoms, 9 bands): from 28 s to 28 s (both of those: 843 irreducible k-points) on 4 vCPUs (AMD EPYC), summing to 84 s.", "BoltzTraP2, band interpolation and search for valleys (8 atoms, 9 bands, 431 irreducible k-points): 7 s on 4 vCPUs (AMD EPYC).", "Together these used 14 vCPU-hours."]}}